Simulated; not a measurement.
{"formula": "Cs2BaPaSe4", "space_group": "P2/m", "property": "effective masses", "method": {"name": "r²SCAN+rVV10 without spin–orbit coupling or phonons, as the bare bands' conductivity masses, averaged over each edge's carriers at 300 K", "program": "The DFT code and BoltzTraP2 26.3.1"}, "notes": ["A carrier's mass is the harmonic mean over directions.", "The distance to the next band is the least at one k-point, among the states within 0.1 eV of the edge.", "The moments are held in their order, which a real crystal may have lost at 300 K. Another order, even of nearly the same energy, can halve or double a heavy mass.", "Values are capped at 50 mₑ. A heavier mass is only rough, and the interpolation's noise can make it far too light.", "In reality an actinide's 5f bands are much changed by spin–orbit coupling and by correlation, which are left out, so the figures for any edge that is made of them are only a rough guide.", "The remaining notes are on the crystal's structure and ground state.", "Few compounds of Pa have been made, so a missing competing phase is likelier than usual.", "A partly filled 5f shell has several states in r²SCAN, and a calculation can end in one that is up to 0.1 eV per atom above the lowest, with another gap and another ranking of the magnetic orders.", "r²SCAN puts the filled 5f levels of protactinium too high and the empty ones too low, so the real gap may be much wider than r²SCAN's.", "With spin–orbit coupling a gap in r²SCAN+rVV10 is usually too narrow, so it needn't be nearer the real one than the gap without.", "r²SCAN+rVV10 can choose the wrong magnetic order, or give one to a crystal that really has none."], "caution": "Some of these results are doubtful; see the notes after them.", "values": {"electron_mass_mₑ": 4.0, "electron_masses_by_direction_mₑ": {"along b": 3.1, "at 4° from [101]": 3.2, "at 2° from [10−1]": 9.8}, "electron_density_of_states_mass_mₑ": 2.9, "effective_density_of_conduction_states_at_300_K_per_cm3": 1.2e+20, "distance_to_the_next_conduction_band_of_its_spin_eV": 0.08, "hole_mass_mₑ": "over 50", "hole_masses_by_direction_mₑ": {"along b": "over 50", "at 6° from [101]": "over 50", "at 12° from [10−1]": "over 50"}, "hole_density_of_states_mass_mₑ": 23, "effective_density_of_valence_states_at_300_K_per_cm3": 2.7e+21, "distance_to_the_next_valence_band_of_its_spin_eV": 1.37}, "structure": {"cell": {"a": 7.944, "b": 4.472, "c": 8.675, "beta": 107.16}, "sites": [["Cs", "1a", 0, 0, 0], ["Cs", "1e", 0.5, 0.5, 0], ["Ba", "1f", 0, 0.5, 0.5], ["Pa", "1g", 0.5, 0, 0.5], ["Se", "2m", 0.2698, 0, 0.696], ["Se", "2n", 0.2969, 0.5, 0.3107]], "relaxed_in": "r²SCAN+rVV10", "starting_structure": "a calculated one from the Alexandria database"}, "ground_state": {"method": "r²SCAN+rVV10", "program": "dft", "energy_above_hull_meV_per_atom": 0, "magnetic_order": "antiferromagnetic", "kind_of_order_is_decided_in_this_method": false}, "notes_on_the_results": {"notes": ["Holes: 410 mₑ along b, 890 at 6° from [101] and 2700 at 12° from [10−1], with a harmonic mean of 760. Their density-of-states mass, with all bands and valleys, is 22.8 mₑ. At the edge's own wavevector, the next band of its spin lies 1.67 eV lower. Among the states within 0.1 eV of the edge, that vertical distance falls to about 1.37 eV.", "The gap of these bands, 0.85 eV, is well under HSE06's, 2.21, so their edges may be other states than the real ones, or have other shapes.", "The magnetic cell is twice as large as the crystal's primitive cell. That folds the bands, so the next band can be the same one, brought from another wavevector.", "The remaining notes are on the crystal's structure and ground state.", "The ground state's moments on protactinium are the spins alone, without the orbital moments that spin–orbit coupling brings. The real moments on protactinium, and their order, may be quite different, or they may vanish.", "The magnetic order is undecided, since the lowest states are too close to rank with confidence.", "The gap depends on the order: in r²SCAN+rVV10 and on the same k-points, another state, with a net moment of 1.0 μB per formula unit, has a gap that is 0.13 eV narrower."], "on_the_method": {"known_error": "We have no test on magnets or on bands as narrow as its electrons' and holes', whose masses depend strongly on the functional, and whose real carriers often hop as small polarons."}}, "run_times": {"this_property": ["r²SCAN+rVV10 single point with band energies, 5 runs (16 atoms, 72 k-points, spin-polarised): from 88 s (bands at 90 k-points) to 9.4 min (bands at 320 k-points) on 16 vCPUs, summing to 23 min.", "BoltzTraP2, band interpolation and Boltzmann transport (16 atoms, 14 bands, 287 irreducible k-points): 4 s on 4 vCPUs (Intel Xeon).", "Together these used 6.2 vCPU-hours."]}}